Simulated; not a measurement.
{"material": "monolayer WSe₂ on ZrSiTe", "family": "contacts to monolayer semiconductors", "design": {"channel": "WSe2", "contact": "ZrSiTe", "face": null}, "system": "monolayer WSe₂ on ZrSiTe", "channel": "WSe₂", "contact": "ZrSiTe", "contact_structure": "ZrSiS type", "contact_face": "(001)", "method": "One unstrained sheet on a slab of the contact, relaxed in r²SCAN+rVV10 by our DFT code, with 0.1 eV of Gaussian smearing, from a structure that the learned potential PET-MAD had chosen and relaxed. The free sheet's HSE06 band edges, with spin–orbit shifts from r²SCAN in VASP, are placed by the electrostatic potential at the sheet's innermost atoms. The values are the cells' weighted mean.", "check_against_measurements": {"summary": "Against published spectra of 18 monolayers on clean conductors (such as those of Bruix et al.), hole barriers were 0.20 eV off (root mean square, and 0.64 at worst), and the change from one channel to another 0.13 eV off, while three monolayer transistors' electron barriers (Xing et al. and Liu et al.) were 0.16 to 0.63 eV under the calculated ones. The change from one contact to another is much less sure: in those spectra it was 0.23 eV off, no better than predicting no change (0.20), and in devices, mostly of thicker flakes that were calculated as one sheet, it was 0.34 eV off against 0.42, a gain that rests on one laboratory's series, with only 5 of 14 large calculated changes measured at half their size or more. One more measured contact gave no result, as its relaxation didn't settle. A later comparison, with one spectrum each of MoSSe, WSSe, PtTe₂, phosphorene, arsenene and PbI₂ (such as that of Sakano et al.), was worse: their hole barriers were 0.38 eV off (0.73 for phosphorene), and a change of channel 0.41 eV, against 0.73 for predicting none. Beyond those, only the dichalcogenides of Mo and W, PtSe₂, InSe and GaSe were compared. The other properties, the metallic compounds and most of the other contacts weren't.", "properties": {"electron barrier": {"bar": "missed, with an error of 0.23 eV in a change of contact in spectra, against 0.20 for predicting no change, though it met the bar in devices and, over all the spectra, for a change of channel", "least_change_taken_as_resolved": "0.45 eV"}, "hole barrier": {"bar": "missed, with an error of 0.23 eV in a change of contact in spectra, against 0.20 for predicting no change, though it met the bar in devices and, over all the spectra, for a change of channel", "least_change_taken_as_resolved": "0.45 eV"}}, "failed": {"a barrier's change between two contacts, against spectra": "an error in a change of 0.23 eV, against a bar of 0.40 and 0.20 for predicting no change, though it beat that against devices"}}, "limits": "This is an ideal, clean and static contact to an undoped sheet, unlike a metal that is evaporated straight onto one. The free sheet's edges are moved rigidly, which leaves out the contact's screening of the gap and the mixing of their states. Barriers read from transistors can be far lower. Only pure Fe, Co and Ni have spin, and no charge density wave is looked for. The sheet can shift one thin slab's work function by up to about 0.3 eV.", "definitions": "The electron barrier is the sheet's conduction edge less the Fermi level, and the hole barrier the Fermi level less its valence edge. The spacing is between the two facing planes of atoms. The work of separation parts the two without letting either relax.", "free_sheet": {"structure": "2H", "lattice_A": [3.299, 3.299], "ionisation_energy_eV": 5.229, "electron_affinity_eV": 3.48}, "values": {"electron_barrier_eV": 1.418, "hole_barrier_eV": 0.332, "work_function_of_slab_underside_eV": 4.91, "vacuum_level_change_on_adding_sheet_eV": -0.002, "rigid_work_of_separation_J_per_m2": 0.292, "spacing_between_outer_planes_A": 3.586}, "cells": [{"contact_thickness": "1 layer", "contact_strains": [0.0211, -0.0114], "area_A2": 150.78, "weight": 0.467, "values": {"electron_barrier_eV": 1.434, "hole_barrier_eV": 0.315, "work_function_of_slab_underside_eV": 4.925, "vacuum_level_change_on_adding_sheet_eV": -0.0, "rigid_work_of_separation_J_per_m2": 0.29, "spacing_between_outer_planes_A": 3.587}, "largest_force_eV_per_A": 0.001, "structure_from_learned_potential": {"cell_A": [[-3.299, 11.427, 0.0], [-13.195, 0.0, 0.0], [0.0, 0.0, 28.033]], "symbols": ["W", "Se", "Se", "W", "Se", "Se", "W", "Se", "Se", "W", "Se", "Se", "W", "Se", "Se", "W", "Se", "Se", "W", "Se", "Se", "W", "Se", "Se", "W", "Se", "Se", "W", "Se", "Se", "W", "Se", "Se", "W", "Se", "Se", "W", "Se", "Se", "W", "Se", "Se", "W", "Se", "Se", "W", "Se", "Se", "Te", "Te", "Te", "Te", "Te", "Te", "Te", "Te", "Te", "Te", "Te", "Zr", "Zr", "Zr", "Zr", "Zr", "Zr", "Zr", "Zr", "Zr", "Zr", "Zr", "Si", "Si", "Si", "Si", "Si", "Si", "Si", "Si", "Si", "Si", "Si", "Si", "Si", "Si", "Si", "Si", "Si", "Si", "Si", "Si", "Si", "Si", "Zr", "Zr", "Zr", "Zr", "Zr", "Zr", "Zr", "Zr", "Zr", "Zr", "Zr", "Te", "Te", "Te", "Te", "Te", "Te", "Te", "Te", "Te", "Te", "Te"], "positions_A": [[-16.996, 7.026, 19.337], [-16.996, 8.928, 21.004], [-16.993, 8.931, 17.671], [-18.645, 9.882, 19.34], [-18.642, 11.786, 21.005], [-18.648, 11.787, 17.673], [-20.295, 12.738, 19.345], [-20.289, 14.643, 21.008], [-20.301, 14.642, 17.677], [-21.945, 15.593, 19.352], [-21.935, 17.5, 21.013], [-21.953, 17.497, 17.686], [-13.698, 7.028, 19.35], [-13.704, 8.93, 21.017], [-13.683, 8.937, 17.692], [-15.347, 9.884, 19.344], [-15.354, 11.786, 21.011], [-15.332, 11.792, 17.685], [-16.997, 12.74, 19.339], [-17.003, 14.642, 21.007], [-16.985, 14.647, 17.678], [-18.646, 15.597, 19.337], [-18.649, 17.498, 21.004], [-18.637, 17.502, 17.673], [-10.396, 7.025, 19.367], [-10.399, 8.929, 21.033], [-10.396, 8.926, 17.701], [-12.046, 9.884, 19.365], [-12.051, 11.787, 21.032], [-12.045, 11.788, 17.7], [-13.696, 12.742, 19.361], [-13.702, 14.644, 21.028], [-13.692, 14.65, 17.698], [-15.347, 15.599, 19.356], [-15.353, 17.501, 21.023], [-15.336, 17.508, 17.696], [-7.101, 7.021, 19.36], [-7.09, 8.93, 21.02], [-7.109, 8.922, 17.695], [-8.751, 9.877, 19.367], [-8.74, 11.787, 21.025], [-8.756, 11.775, 17.701], [-10.4, 12.734, 19.369], [-10.392, 14.643, 21.028], [-10.401, 14.63, 17.702], [-12.048, 15.593, 19.368], [-12.044, 17.499, 21.032], [-12.047, 17.491, 17.702], [-6.292, 9.355, 13.993], [-4.193, 6.233, 13.999], [-2.097, 3.112, 14.004], [-0.001, -0.007, 13.998], [-11.393, 10.386, 14.007], [-9.297, 7.277, 14.005], [-7.196, 4.166, 13.996], [-5.094, 1.049, 13.99], [-14.398, 8.302, 13.994], [-12.295, 5.183, 13.994], [-10.192, 2.069, 13.999], [-6.746, 6.755, 12.627], [-4.645, 3.639, 12.626], [-2.546, 0.52, 12.623], [-3.745, 8.826, 12.622], [-11.843, 7.787, 12.629], [-9.744, 4.672, 12.628], [-7.644, 1.557, 12.628], [-8.845, 9.87, 12.628], [-14.841, 5.706, 12.625], [-12.741, 2.588, 12.627], [-13.941, 10.901, 12.628], [-5.246, 7.792, 10.498], [-3.146, 4.675, 10.499], [-1.046, 1.558, 10.499], [-15.441, 9.868, 10.499], [-10.344, 8.831, 10.501], [-8.245, 5.715, 10.5], [-6.145, 2.599, 10.5], [-7.345, 10.909, 10.499], [-13.342, 6.752, 10.5], [-11.243, 3.635, 10.5], [-9.144, 0.519, 10.5], [-7.797, 8.311, 10.512], [-5.698, 5.195, 10.511], [-3.598, 2.078, 10.51], [-4.797, 10.387, 10.509], [-12.894, 9.346, 10.512], [-10.795, 6.231, 10.513], [-8.696, 3.115, 10.512], [-6.597, -0.001, 10.512], [-2.698, 7.268, 10.51], [-13.793, 4.151, 10.511], [-11.694, 1.035, 10.512], [-6.298, 9.35, 8.385], [-4.198, 6.233, 8.385], [-2.099, 3.116, 8.385], [0.0, 0.0, 8.385], [-11.396, 10.388, 8.385], [-9.296, 7.272, 8.385], [-7.197, 4.155, 8.385], [-5.098, 1.039, 8.385], [-14.395, 8.311, 8.385], [-12.295, 5.194, 8.385], [-10.196, 2.078, 8.385], [-6.748, 6.752, 7.0], [-4.648, 3.636, 7.0], [-2.549, 0.519, 7.0], [-3.749, 8.83, 7.0], [-11.846, 7.791, 7.0], [-9.746, 4.675, 7.0], [-7.647, 1.558, 7.0], [-8.847, 9.869, 7.0], [-14.844, 5.714, 7.0], [-12.745, 2.597, 7.0], [-13.945, 10.908, 7.0]]}, "structure_after_dft": {"cell_A": [[-3.299, 11.427, 0.0], [-13.195, 0.0, 0.0], [0.0, 0.0, 28.033]], "symbols": ["W", "Se", "Se", "W", "Se", "Se", "W", "Se", "Se", "W", "Se", "Se", "W", "Se", "Se", "W", "Se", "Se", "W", "Se", "Se", "W", "Se", "Se", "W", "Se", "Se", "W", "Se", "Se", "W", "Se", "Se", "W", "Se", "Se", "W", "Se", "Se", "W", "Se", "Se", "W", "Se", "Se", "W", "Se", "Se", "Te", "Te", "Te", "Te", "Te", "Te", "Te", "Te", "Te", "Te", "Te", "Zr", "Zr", "Zr", "Zr", "Zr", "Zr", "Zr", "Zr", "Zr", "Zr", "Zr", "Si", "Si", "Si", "Si", "Si", "Si", "Si", "Si", "Si", "Si", "Si", "Si", "Si", "Si", "Si", "Si", "Si", "Si", "Si", "Si", "Si", "Si", "Zr", "Zr", "Zr", "Zr", "Zr", "Zr", "Zr", "Zr", "Zr", "Zr", "Zr", "Te", "Te", "Te", "Te", "Te", "Te", "Te", "Te", "Te", "Te", "Te"], "positions_A": [[-16.993, 7.026, 19.266], [-16.993, 8.929, 20.932], [-16.994, 8.933, 17.595], [-18.643, 9.883, 19.272], [-18.636, 11.788, 20.935], [-18.65, 11.788, 17.599], [-20.292, 12.74, 19.281], [-20.281, 14.646, 20.942], [-20.306, 14.644, 17.609], [-21.942, 15.596, 19.293], [-21.927, 17.504, 20.952], [-21.96, 17.498, 17.623], [-13.695, 7.032, 19.283], [-13.706, 8.933, 20.953], [-13.676, 8.944, 17.628], [-15.344, 9.887, 19.274], [-15.355, 11.788, 20.944], [-15.325, 11.798, 17.617], [-16.992, 12.742, 19.267], [-17.002, 14.642, 20.937], [-16.979, 14.651, 17.605], [-18.642, 15.597, 19.264], [-18.647, 17.499, 20.933], [-18.636, 17.505, 17.598], [-10.392, 7.029, 19.312], [-10.398, 8.933, 20.979], [-10.394, 8.931, 17.643], [-12.042, 9.889, 19.307], [-12.052, 11.791, 20.976], [-12.041, 11.795, 17.641], [-13.693, 12.747, 19.301], [-13.704, 14.649, 20.97], [-13.687, 14.656, 17.639], [-15.344, 15.604, 19.293], [-15.355, 17.505, 20.962], [-15.33, 17.515, 17.636], [-7.099, 7.024, 19.305], [-7.082, 8.934, 20.963], [-7.116, 8.923, 17.638], [-8.748, 9.88, 19.313], [-8.733, 11.791, 20.97], [-8.76, 11.776, 17.647], [-10.396, 12.737, 19.316], [-10.386, 14.647, 20.975], [-10.402, 14.632, 17.649], [-12.043, 15.596, 19.315], [-12.042, 17.503, 20.978], [-12.046, 17.494, 17.646], [-6.293, 9.357, 14.032], [-4.194, 6.236, 14.04], [-2.1, 3.117, 14.043], [-0.004, -0.003, 14.038], [-11.396, 10.384, 14.051], [-9.3, 7.279, 14.048], [-7.2, 4.17, 14.037], [-5.097, 1.052, 14.029], [-14.398, 8.3, 14.031], [-12.295, 5.178, 14.033], [-10.194, 2.063, 14.043], [-6.749, 6.758, 12.679], [-4.649, 3.643, 12.678], [-2.549, 0.524, 12.678], [-3.748, 8.829, 12.677], [-11.845, 7.789, 12.681], [-9.746, 4.674, 12.681], [-7.648, 1.558, 12.681], [-8.848, 9.872, 12.68], [-14.844, 5.708, 12.678], [-12.744, 2.59, 12.679], [-13.944, 10.903, 12.68], [-5.248, 7.792, 10.545], [-3.149, 4.675, 10.545], [-1.05, 1.558, 10.545], [-15.444, 9.868, 10.545], [-10.347, 8.83, 10.548], [-8.248, 5.715, 10.547], [-6.148, 2.599, 10.546], [-7.347, 10.909, 10.546], [-13.345, 6.751, 10.546], [-11.245, 3.634, 10.547], [-9.146, 0.518, 10.547], [-7.798, 8.313, 10.562], [-5.699, 5.197, 10.562], [-3.599, 2.08, 10.561], [-4.798, 10.389, 10.561], [-12.894, 9.348, 10.563], [-10.796, 6.232, 10.563], [-8.697, 3.116, 10.563], [-6.598, 0.001, 10.563], [-2.699, 7.271, 10.561], [-13.794, 4.153, 10.561], [-11.695, 1.036, 10.562], [-6.298, 9.35, 8.428], [-4.198, 6.233, 8.428], [-2.099, 3.116, 8.428], [0.0, 0.0, 8.428], [-11.396, 10.388, 8.428], [-9.296, 7.272, 8.428], [-7.197, 4.155, 8.428], [-5.098, 1.039, 8.428], [-14.395, 8.311, 8.428], [-12.295, 5.194, 8.428], [-10.196, 2.078, 8.428], [-6.748, 6.752, 7.065], [-4.648, 3.636, 7.065], [-2.549, 0.519, 7.065], [-3.749, 8.83, 7.065], [-11.846, 7.791, 7.065], [-9.746, 4.675, 7.065], [-7.647, 1.558, 7.065], [-8.847, 9.869, 7.065], [-14.844, 5.714, 7.065], [-12.745, 2.597, 7.065], [-13.945, 10.908, 7.065]]}}, {"contact_thickness": "1 layer", "contact_strains": [0.0009, -0.0094], "area_A2": 188.48, "weight": 0.533, "values": {"electron_barrier_eV": 1.404, "hole_barrier_eV": 0.346, "work_function_of_slab_underside_eV": 4.896, "vacuum_level_change_on_adding_sheet_eV": -0.003, "rigid_work_of_separation_J_per_m2": 0.293, "spacing_between_outer_planes_A": 3.585}, "largest_force_eV_per_A": 0.002, "structure_from_learned_potential": {"cell_A": [[-13.195, 0.0, 0.0], [4.948, -14.284, 0.0], [0.0, 0.0, 28.075]], "symbols": ["W", "Se", "Se", "W", "Se", "Se", "W", "Se", "Se", "W", "Se", "Se", "W", "Se", "Se", "W", "Se", "Se", "W", "Se", "Se", "W", "Se", "Se", "W", "Se", "Se", "W", "Se", "Se", "W", "Se", "Se", "W", "Se", "Se", "W", "Se", "Se", "W", "Se", "Se", "W", "Se", "Se", "W", "Se", "Se", "W", "Se", "Se", "W", "Se", "Se", "W", "Se", "Se", "W", "Se", "Se", "Te", "Te", "Te", "Te", "Te", "Te", "Te", "Te", "Te", "Te", "Te", "Te", "Te", "Te", "Zr", "Zr", "Zr", "Zr", "Zr", "Zr", "Zr", "Zr", "Zr", "Zr", "Zr", "Zr", "Zr", "Zr", "Si", "Si", "Si", "Si", "Si", "Si", "Si", "Si", "Si", "Si", "Si", "Si", "Si", "Si", "Si", "Si", "Si", "Si", "Si", "Si", "Si", "Si", "Si", "Si", "Si", "Si", "Si", "Si", "Zr", "Zr", "Zr", "Zr", "Zr", "Zr", "Zr", "Zr", "Zr", "Zr", "Zr", "Zr", "Zr", "Zr", "Te", "Te", "Te", "Te", "Te", "Te", "Te", "Te", "Te", "Te", "Te", "Te", "Te", "Te"], "positions_A": [[-12.238, -20.661, 19.386], [-12.243, -18.76, 21.054], [-12.232, -18.756, 17.721], [-13.887, -17.804, 19.387], [-13.89, -15.902, 21.053], [-13.885, -15.899, 17.72], [-15.537, -14.948, 19.388], [-15.538, -13.045, 21.053], [-15.538, -13.043, 17.72], [-17.187, -12.092, 19.39], [-17.185, -10.188, 21.054], [-17.19, -10.187, 17.723], [-8.942, -20.66, 19.402], [-8.944, -18.757, 21.068], [-8.931, -18.751, 17.744], [-10.591, -17.804, 19.399], [-10.595, -15.901, 21.064], [-10.578, -15.895, 17.741], [-12.24, -14.948, 19.395], [-12.245, -13.045, 21.061], [-12.226, -13.04, 17.735], [-13.889, -12.091, 19.39], [-13.894, -10.189, 21.058], [-13.877, -10.184, 17.729], [-15.538, -9.234, 19.388], [-15.543, -7.333, 21.056], [-15.528, -7.328, 17.724], [-5.64, -20.663, 19.409], [-5.639, -18.759, 21.073], [-5.642, -18.764, 17.742], [-7.289, -17.804, 19.409], [-7.29, -15.901, 21.075], [-7.292, -15.903, 17.742], [-8.939, -14.946, 19.409], [-8.942, -13.043, 21.074], [-8.941, -13.042, 17.743], [-10.589, -12.088, 19.407], [-10.592, -10.186, 21.073], [-10.59, -10.182, 17.743], [-12.24, -9.232, 19.405], [-12.242, -7.329, 21.07], [-12.235, -7.323, 17.744], [-2.345, -20.665, 19.398], [-2.337, -18.758, 21.059], [-2.349, -18.761, 17.734], [-3.994, -17.809, 19.403], [-3.986, -15.901, 21.063], [-3.999, -15.908, 17.738], [-5.644, -14.953, 19.407], [-5.636, -13.044, 21.065], [-5.647, -13.054, 17.741], [-7.293, -12.096, 19.408], [-7.286, -10.188, 21.068], [-7.294, -10.199, 17.741], [-8.94, -9.238, 19.408], [-8.936, -7.332, 21.07], [-8.942, -7.341, 17.741], [-5.642, -9.236, 19.393], [-5.638, -7.331, 21.056], [-5.646, -7.332, 17.728], [0.004, -0.005, 14.064], [-3.067, -2.049, 14.049], [-1.062, -5.113, 14.045], [0.945, -8.175, 14.05], [2.95, -11.233, 14.056], [-8.124, -1.016, 14.052], [-6.122, -4.08, 14.056], [-4.121, -7.144, 14.062], [-2.121, -10.207, 14.061], [-0.121, -13.27, 14.054], [-11.191, -3.059, 14.066], [-9.19, -6.115, 14.06], [-7.186, -9.173, 14.055], [-5.181, -12.235, 14.051], [-0.527, -2.555, 12.666], [-3.592, -4.598, 12.661], [-1.588, -7.661, 12.663], [0.416, -10.722, 12.664], [2.419, -13.781, 12.665], [-8.658, -3.57, 12.665], [-6.654, -6.63, 12.664], [-4.652, -9.69, 12.663], [-2.649, -12.753, 12.661], [-5.595, -1.534, 12.659], [1.476, -5.615, 12.665], [-9.716, -8.675, 12.665], [-7.714, -11.736, 12.666], [-10.66, -0.511, 12.666], [-12.192, -1.53, 10.538], [-2.06, -3.572, 10.536], [-0.057, -6.633, 10.537], [1.946, -9.694, 10.537], [3.949, -12.754, 10.537], [-7.126, -2.55, 10.536], [-5.124, -5.612, 10.536], [-3.12, -8.673, 10.536], [-1.117, -11.734, 10.536], [-4.062, -0.511, 10.536], [-10.189, -4.591, 10.537], [-8.186, -7.651, 10.537], [-6.183, -10.712, 10.537], [-4.181, -13.773, 10.536], [-1.53, -1.024, 10.534], [-4.594, -3.064, 10.53], [-2.591, -6.126, 10.532], [-0.588, -9.187, 10.533], [1.415, -12.248, 10.533], [-9.661, -2.042, 10.534], [-7.658, -5.102, 10.533], [-5.655, -8.163, 10.533], [-3.652, -11.224, 10.532], [-1.649, -14.286, 10.531], [0.472, -4.084, 10.534], [-10.72, -7.144, 10.534], [-8.717, -10.205, 10.534], [-6.715, -13.266, 10.534], [0.0, 0.0, 8.408], [-3.063, -2.041, 8.408], [-1.06, -5.102, 8.408], [0.942, -8.162, 8.408], [2.945, -11.223, 8.408], [-8.129, -1.02, 8.408], [-6.126, -4.081, 8.408], [-4.124, -7.142, 8.408], [-2.121, -10.203, 8.408], [-0.118, -13.264, 8.408], [-11.192, -3.061, 8.408], [-9.189, -6.122, 8.408], [-7.187, -9.183, 8.408], [-5.184, -12.244, 8.408], [-0.53, -2.551, 7.0], [-3.593, -4.591, 7.0], [-1.59, -7.652, 7.0], [0.412, -10.713, 7.0], [2.415, -13.774, 7.0], [-8.659, -3.571, 7.0], [-6.656, -6.632, 7.0], [-4.654, -9.693, 7.0], [-2.651, -12.754, 7.0], [-5.596, -1.53, 7.0], [1.473, -5.612, 7.0], [-9.72, -8.672, 7.0], [-7.717, -11.733, 7.0], [-10.662, -0.51, 7.0]]}, "structure_after_dft": {"cell_A": [[-13.195, 0.0, 0.0], [4.948, -14.284, 0.0], [0.0, 0.0, 28.075]], "symbols": ["W", "Se", "Se", "W", "Se", "Se", "W", "Se", "Se", "W", "Se", "Se", "W", "Se", "Se", "W", "Se", "Se", "W", "Se", "Se", "W", "Se", "Se", "W", "Se", "Se", "W", "Se", "Se", "W", "Se", "Se", "W", "Se", "Se", "W", "Se", "Se", "W", "Se", "Se", "W", "Se", "Se", "W", "Se", "Se", "W", "Se", "Se", "W", "Se", "Se", "W", "Se", "Se", "W", "Se", "Se", "Te", "Te", "Te", "Te", "Te", "Te", "Te", "Te", "Te", "Te", "Te", "Te", "Te", "Te", "Zr", "Zr", "Zr", "Zr", "Zr", "Zr", "Zr", "Zr", "Zr", "Zr", "Zr", "Zr", "Zr", "Zr", "Si", "Si", "Si", "Si", "Si", "Si", "Si", "Si", "Si", "Si", "Si", "Si", "Si", "Si", "Si", "Si", "Si", "Si", "Si", "Si", "Si", "Si", "Si", "Si", "Si", "Si", "Si", "Si", "Zr", "Zr", "Zr", "Zr", "Zr", "Zr", "Zr", "Zr", "Zr", "Zr", "Zr", "Zr", "Zr", "Zr", "Te", "Te", "Te", "Te", "Te", "Te", "Te", "Te", "Te", "Te", "Te", "Te", "Te", "Te"], "positions_A": [[-12.236, -20.662, 19.315], [-12.243, -18.76, 20.984], [-12.23, -18.753, 17.648], [-13.886, -17.804, 19.316], [-13.888, -15.902, 20.982], [-13.884, -15.897, 17.646], [-15.536, -14.947, 19.319], [-15.533, -13.043, 20.983], [-15.539, -13.041, 17.647], [-17.185, -12.09, 19.325], [-17.178, -10.185, 20.987], [-17.193, -10.186, 17.652], [-8.939, -20.655, 19.344], [-8.948, -18.754, 21.014], [-8.924, -18.744, 17.69], [-10.588, -17.8, 19.336], [-10.599, -15.899, 21.007], [-10.569, -15.889, 17.682], [-12.236, -14.945, 19.328], [-12.248, -13.045, 20.999], [-12.217, -13.034, 17.672], [-13.885, -12.09, 19.321], [-13.897, -10.19, 20.993], [-13.868, -10.179, 17.662], [-15.534, -9.234, 19.316], [-15.545, -7.334, 20.987], [-15.523, -7.324, 17.653], [-5.636, -20.66, 19.363], [-5.634, -18.754, 21.026], [-5.642, -18.762, 17.693], [-7.285, -17.801, 19.362], [-7.288, -15.897, 21.028], [-7.29, -15.899, 17.693], [-8.935, -14.942, 19.36], [-8.941, -13.038, 21.027], [-8.938, -13.036, 17.694], [-10.586, -12.083, 19.356], [-10.594, -10.181, 21.024], [-10.585, -10.176, 17.694], [-12.238, -9.227, 19.351], [-12.246, -7.325, 21.02], [-12.229, -7.317, 17.693], [-2.342, -20.662, 19.342], [-2.328, -18.754, 21.001], [-2.357, -18.761, 17.672], [-3.991, -17.807, 19.351], [-3.976, -15.896, 21.008], [-4.006, -15.909, 17.682], [-5.64, -14.951, 19.358], [-5.625, -13.039, 21.014], [-5.654, -13.055, 17.688], [-7.289, -12.094, 19.361], [-7.276, -10.183, 21.019], [-7.299, -10.199, 17.692], [-8.936, -9.236, 19.363], [-8.929, -7.327, 21.023], [-8.944, -7.34, 17.692], [-5.64, -9.234, 19.332], [-5.629, -7.327, 20.993], [-5.652, -7.331, 17.661], [0.002, -0.006, 14.102], [-3.068, -2.048, 14.078], [-1.062, -5.114, 14.076], [0.944, -8.178, 14.082], [2.948, -11.236, 14.093], [-8.125, -1.012, 14.087], [-6.122, -4.076, 14.092], [-4.123, -7.139, 14.096], [-2.124, -10.202, 14.094], [-0.124, -13.266, 14.086], [-11.193, -3.058, 14.103], [-9.191, -6.112, 14.098], [-7.187, -9.17, 14.09], [-5.182, -12.232, 14.085], [-0.528, -2.553, 12.711], [-3.594, -4.595, 12.707], [-1.591, -7.658, 12.708], [0.413, -10.719, 12.709], [2.416, -13.778, 12.71], [-8.66, -3.567, 12.712], [-6.658, -6.626, 12.711], [-4.655, -9.686, 12.71], [-2.652, -12.749, 12.708], [-5.598, -1.53, 12.707], [1.475, -5.613, 12.711], [-9.718, -8.674, 12.712], [-7.716, -11.734, 12.712], [-10.662, -0.509, 12.713], [-12.193, -1.531, 10.582], [-2.062, -3.572, 10.58], [-0.058, -6.633, 10.581], [1.945, -9.694, 10.581], [3.947, -12.755, 10.582], [-7.128, -2.55, 10.58], [-5.125, -5.612, 10.58], [-3.123, -8.672, 10.58], [-1.12, -11.733, 10.58], [-4.065, -0.51, 10.58], [-10.191, -4.59, 10.582], [-8.188, -7.651, 10.582], [-6.186, -10.712, 10.581], [-4.183, -13.773, 10.581], [-1.53, -1.022, 10.576], [-4.595, -3.061, 10.574], [-2.592, -6.124, 10.574], [-0.588, -9.185, 10.575], [1.415, -12.246, 10.575], [-9.661, -2.039, 10.577], [-7.659, -5.1, 10.576], [-5.656, -8.16, 10.576], [-3.653, -11.221, 10.575], [-1.65, -14.283, 10.574], [0.472, -4.082, 10.576], [-10.72, -7.143, 10.577], [-8.718, -10.203, 10.577], [-6.716, -13.264, 10.577], [0.0, 0.0, 8.445], [-3.063, -2.041, 8.445], [-1.06, -5.102, 8.445], [0.942, -8.162, 8.445], [2.945, -11.223, 8.445], [-8.129, -1.02, 8.445], [-6.126, -4.081, 8.445], [-4.124, -7.142, 8.445], [-2.121, -10.203, 8.445], [-0.118, -13.264, 8.445], [-11.192, -3.061, 8.445], [-9.189, -6.122, 8.445], [-7.187, -9.183, 8.445], [-5.184, -12.244, 8.445], [-0.53, -2.551, 7.062], [-3.593, -4.591, 7.062], [-1.59, -7.652, 7.062], [0.412, -10.713, 7.062], [2.415, -13.774, 7.062], [-8.659, -3.571, 7.062], [-6.656, -6.632, 7.062], [-4.654, -9.693, 7.062], [-2.651, -12.754, 7.062], [-5.596, -1.53, 7.062], [1.473, -5.612, 7.062], [-9.72, -8.672, 7.062], [-7.717, -11.733, 7.062], [-10.662, -0.51, 7.062]]}}], "run_times": ["starting structure from the learned potential PET-MAD, 2 runs (114 to 144 atoms): 44 to 50 s each on 16 vCPUs (AMD EPYC).", "r²SCAN+rVV10 relaxation in our DFT code, 2 runs (114 to 144 atoms): 576 to 745 s each on 60 vCPUs (AMD EPYC).", "r²SCAN+rVV10 single point in our DFT code, 2 runs (114 to 144 atoms): 143 to 167 s each on 60 vCPUs (AMD EPYC).", "r²SCAN+rVV10 single points on the whole and its two parts in our DFT code, 2 runs (114 to 144 atoms): 129 to 174 s each on 60 vCPUs (AMD EPYC)."]}